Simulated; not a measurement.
{"formula": "NiFeO(PO4)", "space_group": "Pnma", "property": "orbital make-up of the electronic states", "method": {"name": "r²SCAN+U (U = 2.4 eV on Ni and 2.5 eV on Fe), with Löwdin's projections of the states", "program": "our DFT code", "known_error": "In our tests on eleven compounds of Cr to Ni, VASP's U, which acts on other orbitals than our DFT code's, gave the d states 1 to 9 points more of the valence edge, in one made the lowest empty state another band's, and moved the d states' centre up by up to 0.4 eV and the anion's p down by up to 0.6 in the five where those were compared, while another choice of orbitals often changes a share by 10 to 60% of itself."}, "notes": ["Our DFT code projects the states on free atoms' orbitals, made orthogonal by Löwdin's method, and our own script averages over energy, so counts and shares are approximate.", "A shell's centre is the mean energy of the middle 80% of its filled states, over all its element's atoms, and its marks are the means around their 10% and 90% points. Its count includes its share of the bonds, so a formally empty shell has one too.", "What a shell has below the lowest energy that is counted, as in the 2s bands of N, O and F, is left out, so its count can be short.", "Energies are from the valence-band top, and states are counted down to −12 eV. A shell may have gaps between its marks, so its centre is a mean and needn't be a level. Weight in a distant band can pull a mark far out, and the centre too.", "The U lowers the filled states of the shell that it acts on and raises the empty ones, so these figures depend on its size.", "The shares of the highest filled and the lowest empty state are means over any states that are degenerate with them. Those within 0.3 eV can differ, since a flatter band nearby can outweigh that state.", "The rest of the states lies in shells that aren't named, such as most elements' outer s, or in no orbital, as between the atoms. Most metals' empty p shells aren't projected on, so their neighbours' counts and shares take in part of that weight.", "The remaining notes are on the crystal's structure and ground state.", "In our tests on oxides, the gap in r²SCAN with a U missed measured ones by 0.5 eV on average, and was about as often too wide as too narrow.", "r²SCAN+U can choose the wrong magnetic order, or give one to a crystal that really has none."], "values": {"filled_shells": {"Ni 3d": {"electrons_per_atom": 8.2, "centre_eV": -2.61, "lower_mark_eV": -5.2, "upper_mark_eV": -1.0}, "Fe 3d": {"electrons_per_atom": 5.6, "centre_eV": -5.75, "lower_mark_eV": -7.7, "upper_mark_eV": -1.9}, "P 3p": {"electrons_per_atom": 1.0, "centre_eV": -6.02, "lower_mark_eV": -7.6, "upper_mark_eV": -3.0}, "O 2p": {"electrons_per_atom": 5.1, "centre_eV": -3.52, "lower_mark_eV": -7.4, "upper_mark_eV": -1.0}}, "shares_within_0.3_eV_of_the_valence_band_top_percent": {"O 2p": 69, "Ni 3d": 16, "Fe 3d": 11, "the rest": 3}, "shares_within_0.3_eV_of_the_conduction_band_bottom_percent": {"Fe 3d": 88, "O 2p": 8, "Ni 3d": 1, "P 3p": 1, "the rest": 2}, "shares_of_the_highest_filled_state_percent": {"O 2p": 74, "Fe 3d": 14, "Ni 3d": 9, "the rest": 3}, "shares_of_the_lowest_empty_state_percent": {"Fe 3d": 92, "O 2p": 4, "P 3p": 1, "the rest": 2}}, "structure": {"cell": {"a": 7.203, "b": 6.402, "c": 7.507}, "sites": [["Ni", "4a", 0, 0, 0], ["Fe", "4c", 0.1426, 0.25, 0.2924], ["P", "4c", 0.3699, 0.25, 0.8567], ["O", "4c", 0.0421, 0.25, 0.5268], ["O", "4c", 0.1923, 0.25, 0.9725], ["O", "4c", 0.3976, 0.25, 0.3535], ["O", "8d", 0.1327, 0.5568, 0.235]], "relaxed_in": "r²SCAN+U (U = 2.4 eV on Ni and 2.5 eV on Fe)", "starting_structure": "a measured one from the Crystallography Open Database"}, "ground_state": {"method": "r²SCAN+U", "program": "our DFT code", "energy_above_hull_meV_per_atom": 0, "magnetic_order": "antiferromagnetic"}, "run_times": {"this_property": ["Our DFT code, r²SCAN+U single point with density of states (32 atoms, 4×4×4 k-mesh, 576-point k-mesh for the density of states, spin-polarised): 2.6 min on 16 vCPUs (AMD EPYC)."]}}